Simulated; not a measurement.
{"formula": "V3W2Cr", "space_group": "Cmmm", "property": "relaxed structure and formation energy", "method": {"name": "r²SCAN", "program": "dft", "known_error": "On magnetic metals in our tests, it missed measured formation enthalpies by 0.08 eV per atom and volumes by 2% on average. Its competing phases and elements may have used any of our builds. Put on one zero, their energies agreed within 0.13 meV per atom in nine of ten, but about one magnetic run in fifty ended in another state."}, "notes": ["A learned potential took the relaxation's first steps, and DFT finished it. No distortion of lower symmetry was looked for, except any that an order of spins or orbitals brings, so the crystal may be unstable against one.", "The values with spin–orbit coupling rest on a further run, with no atom moved and the spins started along c. All the others leave it out.", "The hull is built from a list of measured and predicted phases of these elements, in the same method. Most of those were relaxed by a learned potential and then loosely by DFT, which in a few left the potential's cell as it was.", "In our tests the cohesive energies of 22 transition metals missed by 0.4 eV per atom on average, and a compound carries its elements' errors in proportion.", "The states at the Fermi level are averaged over about 0.1 eV.", "A label such as V1 counts that element's sites, in the structure's order.", "The formation energy is relative to bcc V, bcc W and antiferromagnetic bcc Cr.", "Our list of phases has no other structure of this formula, so none was compared.", "r²SCAN puts the magnetic metals Cr, Fe and Co too low in energy beside many of their compounds, so one that has been made can seem unstable, most of all where that element is among its competing phases. In our tests, the formation energies of CoSb, Co₂P, Zr₂Co, HfCo₂, FeGe, FeSi and Cr₃Si lay about 0.1 to 0.2 eV per atom above measured ones, but those of Pt's alloys with Cr or Fe (CrPt₃, FePt, FePt₃ and Fe₃Pt) lay about as far below.", "r²SCAN can give a metal moments that are too large, or that the real one lacks, and can choose the wrong order."], "structure": {"cell": {"a": 4.286, "b": 12.898, "c": 3.03}, "sites": [["V", "2a", 0, 0, 0], ["V", "4i", 0, 0.3355, 0], ["W", "4j", 0, 0.1654, 0.5], ["Cr", "2c", 0.5, 0, 0.5]], "relaxed_in": "r²SCAN", "before_relaxation": {"source": "a calculated one from the Alexandria database", "space_group": "Cmmm", "cell": {"a": 4.324, "b": 12.722, "c": 3.059}, "sites": [["V", "2a", 0, 0, 0], ["V", "4i", 0, 0.3386, 0], ["W", "4j", 0, 0.1653, 0.5], ["Cr", "2c", 0.5, 0, 0.5]]}}, "values": {"formation_energy_eV_per_atom": -0.017, "energy_above_hull_meV_per_atom": 41, "cohesive_energy_eV_per_atom": 5.59, "band_gap_eV": 0.0, "states_at_fermi_level_per_eV_per_atom": 0.78, "unenhanced_sommerfeld_coefficient_mJ_per_K2_per_mol_of_atoms": 1.85, "density_g_per_cm3": 11.35, "volume_Å3_per_atom": 13.96, "magnetic_order": "antiferromagnetic", "kind_of_order_is_decided_in_this_method": true, "net_moment_μB_per_formula_unit": 0.0, "formation_energy_with_spin_orbit_eV_per_atom": -0.01, "band_gap_with_spin_orbit_eV": 0.0, "states_at_fermi_level_with_spin_orbit_per_eV_per_atom": 0.8, "dimensions_of_bonding": 3, "is_polar": false, "nearest_neighbours_Å": {"V–Cr": 2.61, "V–W": 2.62}, "neighbours": {"V1": "4 W at 2.62 Å, 4 Cr at 2.62 Å and 6 V (4 at 3.02 and 2 at 3.03 Å)", "V2": "2 Cr at 2.61 Å, 6 W (4 at 2.62 and 2 at 2.67 Å) and 6 V (2 at 3.02, 2 at 3.03 and 2 at 3.08 Å)", "W": "8 V (6 at 2.62 and 2 at 2.67 Å), 2 Cr at 3.02 Å and 4 W (2 at 3.03 and 2 at 3.06 Å)", "Cr": "8 V (4 at 2.61 and 4 at 2.62 Å), 4 W at 3.02 Å and 2 Cr at 3.03 Å"}, "lowest_mixture_of_other_formulas": [{"formula": "V2W", "space_group": "P-3m1", "share_of_atoms": 0.5, "formation_energy_eV_per_atom": -0.06, "structure_is_from": "Alexandria"}, {"formula": "VW", "space_group": "Imma", "share_of_atoms": 0.333, "formation_energy_eV_per_atom": -0.083, "structure_is_from": "OQMD"}, {"formula": "Cr", "share_of_atoms": 0.167}], "energy_above_that_mixture_meV_per_atom": 41}, "run_times": {"relaxation_and_ground_state": ["The learned potential PET-OMat, first guess at the structure, which DFT may not use (6 atoms): 12 s on 4 vCPUs (AMD EPYC).", "r²SCAN single point, 4 runs (spin-polarised): from 15 s (6 atoms, 120 k-points) to 98 s (12 atoms, 243 k-points, light settings) on 4 vCPUs (AMD EPYC), summing to 3.2 min.", "r²SCAN single point, 2 runs (12 atoms, 378 k-points, spin-polarised, light settings): 2.3 to 2.4 min each on 16 vCPUs (AMD EPYC).", "r²SCAN relaxation, 6 runs (spin-polarised): from 14 s (6 atoms, 432 k-points, 6 steps) to 23 s (12 atoms, 540 k-points, 5 steps) on 16 vCPUs (AMD EPYC), summing to 1.8 min.", "r²SCAN single point, 16 runs: from 10 s (6 atoms, 486 k-points, light settings) to 67 s (12 atoms, 243 k-points, spin-polarised, light settings) on 4 vCPUs (AMD EPYC), summing to 6.2 min.", "r²SCAN single point, 8 runs (12 atoms, spin-polarised): from 8 s (280 k-points, light settings) to 26 s (288 k-points, light settings) on 16 vCPUs (AMD EPYC), summing to 2.2 min.", "r²SCAN single point with band energies (12 atoms, 540 k-points, bands at 252 k-points, spin-polarised): 28 s on 16 vCPUs (AMD EPYC).", "r²SCAN single point with density of states (12 atoms, 120 k-points, 960-point k-mesh for the density of states, spin-polarised): 21 s on 16 vCPUs (AMD EPYC).", "r²SCAN+SOC single point with density of states (12 atoms, 120 k-points, 960-point k-mesh for the density of states): 63 s on 16 vCPUs (AMD EPYC).", "Together these used 3.4 vCPU-hours."]}}